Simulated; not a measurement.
{"material": "Cmce Ga(111) on P6₃/mmc Ta₂GaC(0001)", "family": "joints between two conductors", "design": {"substrate": "Ta2GaC", "film": "Ga", "fit": 1}, "method": "One abrupt interface between two stoichiometric slabs in vacuum, at 0 K, with the film strained to the substrate. Indices are on the axes of each space group's standard setting. Each crystal was relaxed beforehand in r²SCAN+rVV10 in VASP. The learned potential PET-MAD ranked its faces and endings, and with D3 chose the arrangement, and but for magnetic metals and some other magnets set the film's thinning and inner displacements and each slab's far face, which DFT holds as they are. r²SCAN+rVV10 in our DFT code (PAW, 480 eV, dipole correction) relaxed up to 6 Å on each side of the interface, and the same atoms of each slab alone, for up to three pairs of endings. The values are those of the pair with the highest work of separation less the cost of its two cuts, which is the potential's less what the bare slabs gain in DFT.", "check_against_measurements": {"summary": "The works were compared with published values for 30 pairs. The 6 pairs of solid elements, whose values rest on estimated surface energies, were 0.27 J/m² off (root mean square), but the 24 of a metal on a carbide, nitride or boride, mostly measured as liquid drops and then raised by 28% (the median by which the solid metals' calculated surface energies exceed their liquids' measured surface tensions), were 1.3 J/m² too high on average, and their differences hardly beat predicting none (1.15 against 1.26 J/m²). The work functions of 41 faces, nearly all of elements, were 0.31 eV off, and 0.11 eV too low on average. Works between other compounds, and the distance, are unchecked. About a fifth of the library was added after this comparison: most of its magnets, ordered alloys and semimetals, every crystal of over 24 atoms, and those with Pr, Nd or a noble gas.", "properties": {"work of separation": {"bar": "missed, with an error in a change of 1.18 J/m², against a bar of 0.45 and 1.44 for predicting no change", "least_change_taken_as_resolved": "1.45 J/m²"}, "contact potential": {"bar": "missed, with an error in a change of 0.41 eV, against a bar of 0.30 and 0.82 for predicting no change", "least_change_taken_as_resolved": "0.45 eV"}}}, "warnings": ["Nothing tests how far the two crystals would react in time, or whether this interface could be grown. Other faces, endings or oxygen contents can give very different values."], "caution": "Some of these results are doubtful; see the notes after them.", "substrate": {"formula": "Ta2GaC", "space_group": "P6_3/mmc", "lattice_lengths_A": [3.097, 3.097, 13.534], "face": "(0001)", "cells_in_the_ending": 1, "outer_planes_before_relaxing": "Ta, C at 1.2 Å, Ta at 2.5 Å", "on_the_relaxed_bare_face": "each element's outermost atom lies at a depth of 0.0 Å for Ta, 1.2 Å for C and 4.6 Å for Ga", "bare_work_function_eV": 5.06}, "film": {"formula": "Ga", "space_group": "Cmce", "lattice_lengths_A": [4.465, 7.564, 4.483], "face": "(111)", "cells_in_the_ending": 1, "outer_planes_before_relaxing": "Ga, Ga at 0.5 Å, Ga at 0.9 Å, Ga at 1.4 Å", "note": "The lattice lengths are the unstrained crystal's, and the bare levels the strained film's.", "bare_work_function_eV": 4.48}, "fit": "4 cells of Ga(111) on 12 of Ta₂GaC(0001), with [10-1] along [11-20], in 99.6 Å² and 160 atoms; the film is strained by −1.8% and −2.1% in the plane and +1.7% along its normal", "values": {"work_of_separation_J_per_m2": 3.63, "shortest_distance_across_A": 2.66, "contact_potential_eV": -0.58}, "standard_errors": {}, "definitions": {"work_of_separation_J_per_m2": "The energy to part the interface into two relaxed slabs, with the film still strained.", "shortest_distance_across_A": "The shortest distance between an atom of the substrate and one of the film.", "contact_potential_eV": "The film's work function less the substrate's, on the bare faces that join."}, "search": ["the learned potential PET-MAD, with D3's dispersion, relaxed 32 placings of 2 pairs of endings, and has a work of separation of 3.87 J/m² for this one", "Ta₂GaC ends, before relaxing and in one cell of its face, in Ta, C at 1.2 Å, Ta at 2.5 Å", "Ga ends, before relaxing and in one cell of its face, in Ga, Ga at 0.5 Å, Ga at 0.9 Å, Ga at 1.4 Å"], "other_endings": [], "bonding": "shortest distance across 2.66 Å (Ga–Ta, the film's atom first); contacts within 1.17 times their covalent radii and 0.7 Å of both atoms' shortest: Ga–Ta 41.1 per nm² at 2.66–3.35 Å", "structure": {"cell_A": [[-6.193, 0.0, 0.0], [0.0, -16.09, 0.0], [0.0, 0.0, 38.4]], "symbols": "Ga Ta C Ta Ga Ta C Ta Ga Ta C Ta Ga Ta C Ta Ga Ta C Ta Ga Ta C Ta Ga Ta C Ta Ga Ta C Ta Ga Ta C Ta Ga Ta C Ta Ga Ta C Ta Ga Ta C Ta Ga Ta C Ta Ga Ta C Ta Ga Ta C Ta Ga Ta C Ta Ga Ta C Ta Ga Ta C Ta Ga Ta C Ta Ga Ta C Ta Ga Ta C Ta Ga Ta C Ta Ga Ta C Ta Ga Ta C Ta Ga Ga Ga Ga Ga Ga Ga Ga Ga Ga Ga Ga Ga Ga Ga Ga Ga Ga Ga Ga Ga Ga Ga Ga Ga Ga Ga Ga Ga Ga Ga Ga Ga Ga Ga Ga Ga Ga Ga Ga Ga Ga Ga Ga Ga Ga Ga Ga Ga Ga Ga Ga Ga Ga Ga Ga Ga Ga Ga Ga Ga Ga Ga Ga", "substrate_atoms": 96, "positions_from_the_learned_potential_A": [[-4.64, -11.62, 7.59], [-3.1, -12.51, 9.71], [-4.64, -13.41, 10.95], [-4.64, -11.62, 12.2], [-3.1, -12.51, 14.36], [-4.64, -11.62, 16.46], [-4.65, -13.41, 17.7], [-3.1, -12.51, 18.92], [-1.55, -11.62, 7.59], [-6.19, -12.51, 9.71], [-1.55, -13.41, 10.95], [-1.55, -11.62, 12.2], [-6.19, -12.51, 14.36], [-1.55, -11.62, 16.47], [-1.55, -13.4, 17.7], [-6.19, -12.5, 18.93], [-3.09, -8.94, 7.59], [-1.55, -9.83, 9.71], [-3.09, -10.72, 10.95], [-3.1, -8.93, 12.2], [-1.55, -9.83, 14.36], [-3.1, -8.9, 16.5], [-3.11, -10.73, 17.68], [-1.54, -9.89, 18.86], [-4.64, -6.26, 7.59], [-3.1, -7.15, 9.71], [-4.64, -8.04, 10.95], [-4.64, -6.25, 12.2], [-3.1, -7.15, 14.36], [-4.65, -6.24, 16.56], [-4.64, -8.04, 17.78], [-3.1, -7.15, 19.06], [-6.19, -8.94, 7.59], [-4.64, -9.83, 9.71], [-6.19, -10.72, 10.95], [-6.19, -8.93, 12.2], [-4.64, -9.83, 14.36], [-6.19, -8.89, 16.51], [-6.16, -10.73, 17.68], [-4.63, -9.86, 18.95], [-1.55, -6.26, 7.59], [-6.19, -7.15, 9.71], [-1.55, -8.04, 10.95], [-1.55, -6.25, 12.2], [-6.19, -7.15, 14.36], [-1.55, -6.24, 16.56], [-1.54, -8.02, 17.79], [-6.18, -7.17, 19.09], [-3.09, -3.58, 7.59], [-1.55, -4.46, 9.71], [-3.09, -5.36, 10.95], [-3.1, -3.57, 12.2], [-1.55, -4.47, 14.36], [-3.1, -3.59, 16.53], [-3.1, -5.36, 17.81], [-1.56, -4.47, 19.12], [-4.64, -0.89, 7.59], [-3.1, -1.78, 9.71], [-4.64, -2.68, 10.95], [-4.64, -0.89, 12.2], [-3.1, -1.79, 14.36], [-4.65, -0.89, 16.5], [-4.65, -2.68, 17.75], [-3.12, -1.77, 18.96], [-6.19, -3.58, 7.59], [-4.64, -4.46, 9.71], [-6.19, -5.36, 10.95], [-6.19, -3.57, 12.2], [-4.64, -4.47, 14.36], [-0.02, -3.58, 16.53], [-0.01, -5.36, 17.82], [-4.66, -4.43, 19.03], [-1.55, -0.89, 7.59], [-6.19, -1.78, 9.71], [-1.55, -2.68, 10.95], [-1.55, -0.89, 12.2], [-6.19, -1.79, 14.36], [-1.56, -0.91, 16.51], [-1.56, -2.71, 17.79], [-0.0, -1.75, 18.95], [-3.09, -14.3, 7.59], [-1.55, -15.19, 9.71], [-3.09, -16.09, 10.95], [-3.1, -14.3, 12.2], [-1.55, -15.2, 14.36], [-3.1, -14.32, 16.49], [-3.09, -16.08, 17.75], [-1.55, -15.15, 18.98], [-6.19, -14.3, 7.59], [-4.64, -15.19, 9.71], [-6.19, -16.09, 10.95], [-6.19, -14.3, 12.2], [-4.64, -15.2, 14.36], [-6.19, -14.31, 16.49], [-0.01, -16.07, 17.74], [-4.65, -15.19, 18.98], [-2.46, -14.53, 30.81], [-1.45, -2.34, 30.52], [-5.76, -0.73, 30.3], [-3.06, -0.45, 29.56], [-1.08, -1.45, 28.03], [-3.16, -13.3, 27.69], [-2.72, -15.64, 27.07], [-0.12, -15.47, 26.65], [-4.39, -0.24, 25.04], [-1.76, -0.24, 24.75], [-1.24, -2.45, 23.74], [-3.46, -14.19, 23.71], [-1.45, -15.19, 22.54], [-0.1, -2.97, 21.34], [-3.29, -14.1, 21.14], [-1.58, -0.89, 21.0], [-4.01, -2.47, 30.81], [-3.0, -6.36, 30.52], [-1.11, -4.75, 30.3], [-4.6, -4.47, 29.56], [-2.63, -5.47, 28.03], [-4.71, -1.24, 27.69], [-4.27, -3.57, 27.07], [-1.67, -3.4, 26.65], [-5.84, -4.11, 25.05], [-3.26, -3.91, 24.44], [-2.94, -6.27, 23.73], [-4.77, -2.06, 23.39], [-2.97, -2.96, 21.51], [-1.57, -7.14, 21.45], [-4.67, -0.78, 21.14], [-3.34, -5.33, 21.25], [-5.55, -6.49, 30.81], [-4.55, -10.39, 30.52], [-2.66, -8.78, 30.3], [-6.15, -8.49, 29.56], [-4.18, -9.49, 28.03], [-0.06, -5.26, 27.69], [-5.82, -7.59, 27.07], [-3.22, -7.43, 26.65], [-1.31, -8.25, 24.89], [-4.88, -7.87, 24.41], [-5.23, -10.29, 23.11], [-0.32, -6.04, 23.64], [-4.54, -7.64, 21.71], [-4.63, -11.72, 21.12], [-5.94, -5.37, 21.26], [-0.19, -9.31, 21.07], [-0.91, -10.51, 30.81], [-6.09, -14.41, 30.52], [-4.21, -12.8, 30.3], [-1.51, -12.52, 29.56], [-5.73, -13.51, 28.03], [-1.61, -9.28, 27.69], [-1.17, -11.62, 27.07], [-4.77, -11.45, 26.65], [-2.73, -12.36, 25.14], [-0.15, -12.02, 24.71], [-5.94, -14.35, 24.17], [-3.49, -9.9, 24.99], [-1.71, -10.51, 23.23], [-5.97, -14.09, 21.12], [-2.9, -9.43, 21.12], [-1.57, -11.87, 21.08]], "relaxed_positions_A": [[-4.64, -11.62, 7.59], [-3.1, -12.51, 9.71], [-4.64, -13.41, 10.95], [-4.64, -11.62, 12.2], [-3.1, -12.51, 14.36], [-4.64, -11.61, 16.48], [-4.65, -13.41, 17.73], [-3.1, -12.5, 18.94], [-1.55, -11.62, 7.59], [-6.19, -12.51, 9.71], [-1.55, -13.41, 10.95], [-1.55, -11.62, 12.2], [-6.19, -12.51, 14.36], [-1.55, -11.62, 16.48], [-1.55, -13.4, 17.72], [-6.2, -12.5, 18.95], [-3.09, -8.94, 7.59], [-1.55, -9.83, 9.71], [-3.09, -10.72, 10.95], [-3.1, -8.93, 12.2], [-1.55, -9.83, 14.36], [-3.1, -8.91, 16.51], [-3.11, -10.72, 17.7], [-1.54, -9.87, 18.88], [-4.64, -6.26, 7.59], [-3.1, -7.15, 9.71], [-4.64, -8.04, 10.95], [-4.64, -6.25, 12.2], [-3.1, -7.15, 14.36], [-4.65, -6.25, 16.55], [-4.64, -8.03, 17.77], [-3.1, -7.13, 19.02], [-6.19, -8.94, 7.59], [-4.64, -9.83, 9.71], [-6.19, -10.72, 10.95], [-6.19, -8.93, 12.2], [-4.64, -9.83, 14.36], [-6.19, -8.9, 16.51], [-6.17, -10.72, 17.7], [-4.63, -9.83, 18.97], [-1.55, -6.26, 7.59], [-6.19, -7.15, 9.71], [-1.55, -8.04, 10.95], [-1.55, -6.25, 12.2], [-6.19, -7.15, 14.36], [-1.54, -6.24, 16.55], [-1.54, -8.02, 17.78], [-6.18, -7.16, 19.06], [-3.09, -3.58, 7.59], [-1.55, -4.46, 9.71], [-3.09, -5.36, 10.95], [-3.1, -3.57, 12.2], [-1.55, -4.47, 14.36], [-3.1, -3.58, 16.52], [-3.1, -5.35, 17.79], [-1.56, -4.48, 19.09], [-4.64, -0.89, 7.59], [-3.1, -1.78, 9.71], [-4.64, -2.68, 10.95], [-4.64, -0.89, 12.2], [-3.1, -1.79, 14.36], [-4.65, -0.89, 16.51], [-4.65, -2.69, 17.74], [-3.11, -1.79, 18.95], [-6.19, -3.58, 7.59], [-4.64, -4.46, 9.71], [-6.19, -5.36, 10.95], [-6.19, -3.57, 12.2], [-4.64, -4.47, 14.36], [-0.01, -3.58, 16.52], [-0.01, -5.35, 17.8], [-4.66, -4.43, 19.02], [-1.55, -0.89, 7.59], [-6.19, -1.78, 9.71], [-1.55, -2.68, 10.95], [-1.55, -0.89, 12.2], [-6.19, -1.79, 14.36], [-1.56, -0.89, 16.51], [-1.56, -2.71, 17.77], [-0.01, -1.77, 18.94], [-3.09, -14.3, 7.59], [-1.55, -15.19, 9.71], [-3.09, -16.09, 10.95], [-3.1, -14.3, 12.2], [-1.55, -15.2, 14.36], [-3.1, -14.3, 16.5], [-3.1, -16.08, 17.75], [-1.56, -15.16, 18.99], [-6.19, -14.3, 7.59], [-4.64, -15.19, 9.71], [-6.19, -16.09, 10.95], [-6.19, -14.3, 12.2], [-4.64, -15.2, 14.36], [-6.19, -14.3, 16.5], [-0.01, -16.07, 17.74], [-4.65, -15.2, 18.99], [-2.44, -14.57, 30.87], [-1.44, -2.38, 30.58], [-5.74, -0.76, 30.36], [-3.04, -0.48, 29.62], [-1.07, -1.48, 28.08], [-3.14, -13.34, 27.74], [-2.71, -15.67, 27.13], [-0.11, -15.5, 26.71], [-4.41, -0.29, 25.1], [-1.77, -0.26, 24.77], [-1.22, -2.49, 23.84], [-3.47, -14.21, 23.76], [-1.47, -15.2, 22.56], [-0.19, -3.03, 21.32], [-3.31, -14.12, 21.15], [-1.57, -0.9, 21.02], [-3.99, -2.5, 30.87], [-2.98, -6.4, 30.58], [-1.1, -4.79, 30.36], [-4.59, -4.5, 29.62], [-2.62, -5.5, 28.08], [-4.69, -1.27, 27.74], [-4.25, -3.6, 27.13], [-1.66, -3.44, 26.71], [-5.8, -4.16, 25.14], [-3.27, -3.93, 24.38], [-2.89, -6.34, 23.83], [-4.83, -2.09, 23.42], [-2.96, -2.98, 21.48], [-1.6, -7.14, 21.42], [-4.69, -0.89, 21.13], [-3.36, -5.35, 21.28], [-5.54, -6.52, 30.87], [-4.53, -10.42, 30.58], [-2.65, -8.81, 30.36], [-6.14, -8.53, 29.62], [-4.17, -9.52, 28.08], [-0.05, -5.29, 27.74], [-5.8, -7.63, 27.13], [-3.2, -7.46, 26.71], [-1.18, -8.23, 24.99], [-4.84, -7.88, 24.28], [-5.2, -10.31, 23.21], [-0.32, -6.04, 23.65], [-4.52, -7.69, 21.55], [-4.63, -11.66, 21.14], [-5.92, -5.43, 21.27], [-0.2, -9.36, 21.12], [-0.89, -10.54, 30.87], [-6.08, -14.44, 30.58], [-4.2, -12.83, 30.36], [-1.49, -12.55, 29.62], [-5.71, -13.55, 28.08], [-1.6, -9.31, 27.74], [-1.16, -11.65, 27.13], [-4.75, -11.48, 26.71], [-2.72, -12.36, 25.18], [-0.13, -12.06, 24.77], [-5.93, -14.39, 24.17], [-3.41, -9.82, 25.11], [-1.66, -10.5, 23.32], [-5.97, -14.11, 21.15], [-2.88, -9.51, 21.19], [-1.57, -11.88, 21.13]], "largest_force_eV_per_A": 0.07}, "notes_on_the_results": {"warnings": ["The joined cell has rearranged, moving an atom of Ga in Ga by 2.4 Å, and another search could end elsewhere.", "In the joined cell, through much of the slab of Ga, some distances between neighbours have changed by about 0.4 Å beyond any strain, so it may no longer have the structure that is named."]}, "run_times": ["structure search with the learned potential PET-MAD and D3 (160 atoms): 277 s on 16 vCPUs (AMD EPYC).", "r²SCAN+rVV10 relaxation of a slab in our DFT code, 3 runs (64 to 160 atoms): 198 to 940 s each on 16 vCPUs (Intel Xeon).", "r²SCAN+rVV10 single point of a slab in our DFT code, 3 runs (64 to 160 atoms): 102 to 332 s each on 16 vCPUs (Intel Xeon)."]}